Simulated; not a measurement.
{"step": "N2H4* + Cl* → NH2NH* + HCl*", "face": "TiN(100)", "about": "Part of a network of reactions for the thermal atomic layer deposition of TiN on itself. The slab was cut from the crystal at rev-vdW-DF2's lattice (a = 4.230 Å), and is 6.4 Å thick, with its lowest 50% of atoms held and N and Ti outermost. In rev-vdW-DF2 it had the lowest surface energy of 6 endings with the film's own formula, of 6 low-index faces that aren't polar, each in its smallest cell. In rev-vdW-DF2's tests of this slab with Cl, CO and an adatom, a finer k-mesh than the energies' moved an energy of adsorption by up to 0.03 eV (1.4%), a wider cell (where the site was the same) by 0.010 eV (0.5%), and more held layers by 0.12 eV (6.2%), where the percentages are of those energies' mean size. Its low work function can bring the program's warning of density in the vacuum, but 7.5 Å more vacuum moved the energies of NH₃, NH₂ and Br by under 0.001 eV (0.1% of their binding). Vibrations are taken on a rigid slab, so by the reduced mass the stretch of a bond to one of its N, other than H's, can be a quarter or more too low.", "method": "Plane-wave PAW DFT in our DFT code. rev-vdW-DF2 made the structures and vibrations, from starts that learned potentials proposed, and r²SCAN+rVV10, optB88-vdW and RPBE are single points on those structures. optB88-vdW is close kin to rev-vdW-DF2, so their agreement shows little, and RPBE has no dispersion, so it binds large fragments too weakly. A star marks what is adsorbed. Each fragment is alone in its cell on a clean face, where a film that grows is crowded and rough. Energies are electronic, with no zero-point energy unless they say so. The slab is Ti48N48, with its lowest 48 atoms held, in a cell of 1.07 nm² by 25 Å, with a dipole correction. Its k-mesh is 2×2 shifted for structures and 3×3 for energies, which are extrapolated from a Gaussian smearing of 0.2 eV. Each energy had a search for lower electronic states. rev-vdW-DF2's also tested for a magnet, and the other methods have spin only where it found one. Wavenumbers are with the slab held still, so by the reduced mass the stretch of a bond to one of its atoms is too low, by up to about half where that atom is much the lighter. Reactants and products are each at their lowest found, and apart, from runs that aren't among those timed here. Atoms count as bonded within 1.22 times the sum of their covalent radii plus 0.1 Å, and hollows of different stacking aren't told apart.", "search": "The learned potential PET-MAD began 18 scans and 40 guesses with the bonds half made, and refined the lowest, which it also tried at 24 other places. Another learned potential climbed from 32 copies of the lowest tops. DFT tried 2 of the lowest paths, and a lower one may exist. Moves between sites and conformers are taken to be faster than the step. One calculator jumped between all these structures, which is the likely cause of any warning on its trajectory's energy.", "known_errors": ["Against 15 barriers of small molecules on Ru, Rh, Ir and NiAl, derived from measurements (three are those of functionals that match molecular beams, one of them RPBE), the mean absolute error was 0.41 eV (46% of the mean size) in rev-vdW-DF2, 0.50 (55%) in r²SCAN+rVV10, 0.35 (39%) in optB88-vdW and 0.16 (18%) in RPBE. On average rev-vdW-DF2 put the 7 from the gas 0.56 eV (77%) too low, the 5 splittings on the surface 0.29 eV (31%) too low and the 3 recombinations 0.28 eV (22%) too high. In rev-vdW-DF2, 29 differences between them of over 0.2 eV (0.87 on average) were 58% off, and 86% had the right sign. So rev-vdW-DF2 missed our pass mark (0.2 eV and 25%, with differences under 50% off and 85% right in sign). RPBE met it. Trends between faces are barely tested. No measured case had a halogen, a precursor or a large ligand, or was on Mo or a silicide.", "A random 162 steps were searched again on PET-MAD alone, about three times as hard and from another seed. In rev-vdW-DF2 its top was over 0.1 eV lower (about 14% of a typical barrier) in 24, and that much higher in 11. Only 10 of the lower ones were converged saddles that lead to the products, and those were at most 0.5 eV lower.", "As a test of the program alone, VASP made r²SCAN+rVV10 single points on the same structures for 1099 steps of smaller fragments without spin. Its barriers differed from our DFT code's by a mean 0.004 eV (0.6% of their mean size), and by at most 0.03."], "outcome": "On the lowest proposed path DFT couldn't converge this step's saddle, so the barrier is only an estimate, which may be too high or too low. The top is no stationary point: DFT relaxed it with its reacting coordinates held where PET-MAD's path was highest, and with springs on any other bond within the adsorbate that was about to part. ", "in_rev-vdW-DF2": {"apart": {"N2H4*": "N to 1 Ti (×2)", "Cl*": "Cl to 1 Ti", "NH2NH*": "N to 1 Ti (×2)"}, "at_the_top": {"bonds_to_the_slab_Å": {"N1–Ti(s)": [2.33], "N4–Ti(s)": [2.05]}, "own_bonds_Å": {"N1–H2": 1.03, "N1–H3": 1.03, "N1–N4": 1.45, "N4–H6": 1.02, "H5–Cl7": 1.29}, "bader_charge_e": -0.57, "bader_charges_e": {"N1": -0.72, "H2": 0.35, "H3": 0.33, "N4": -0.8, "H5": 0.27, "H6": 0.3, "Cl7": -0.29}, "work_function_eV": {"clean": 3.17, "with_it": 2.63}, "d_band_centre_of_the_bonded_atoms_when_clean_eV": 0.79, "largest_move_of_a_slab_atom_Å": 0.23, "wavenumbers_cm-1": "188i 83i 58 70 137 164 181 214 303 336 459 514 897 1081 1190 1327 1556 2809 3258 3335 3348", "structure_Å": "N1 0.00 0.00 2.12; H2 0.35 -0.70 2.79; H3 -0.92 0.32 2.46; N4 0.93 1.11 2.02; H5 2.67 -2.47 3.60; H6 0.82 1.72 2.84; Cl7 1.71 -2.87 2.86; Ti(s) -0.39 -0.77 -0.05; Ti(s) 1.25 1.68 0.08"}}, "notes": ["HCl* has no energy, as it relaxed to Cl* + H*."], "doubts": ["Some of these results are doubtful; see the notes after them."], "notes_on_the_results": {"doubts": ["No minimum was found for HCl on this face, so the barrier leaves out the products. With HCl as a gas they lie 1.83 eV above the reactants in rev-vdW-DF2, and 0.27 eV above this top, so freeing it takes at least that much more."]}, "run_times": ["a search for a fragment's poses with the learned potential PET-MAD (102 atoms): 318 s on 16 vCPUs (Intel Xeon).", "a search for a step's saddles with the learned potential PET-MAD (103 atoms): 1,668 s on 16 vCPUs (AMD EPYC).", "rev-vdW-DF2 search for a saddle and its ends in our DFT code, with the learned potential PET-MAD choosing the steps (103 atoms): 1,125 s on 16 vCPUs (Intel Xeon).", "rev-vdW-DF2 relaxation of a slab in our DFT code (96 atoms): 72 s on 16 vCPUs (Intel Xeon).", "rev-vdW-DF2 single point on a slab in our DFT code, with a search for lower electronic states, 3 runs (96 to 103 atoms): 53 to 339 s each on 16 vCPUs (AMD EPYC, Intel Xeon).", "r²SCAN+rVV10 single point on a slab in our DFT code, with a search for lower electronic states, 2 runs (96 to 103 atoms): 141 to 164 s each on 16 vCPUs (AMD EPYC).", "optB88-vdW single point on a slab in our DFT code, with a search for lower electronic states, 2 runs (96 to 103 atoms): 53 to 61 s each on 16 vCPUs (AMD EPYC).", "RPBE single point on a slab in our DFT code, with a search for lower electronic states, 2 runs (96 to 103 atoms): 39 to 125 s each on 16 vCPUs (AMD EPYC, Intel Xeon).", "searches for saddles and their ends with a learned potential, and not DFT (103 atoms): 36 s on one shared H100.", "rev-vdW-DF2 force constants of an adsorbate by finite differences in our DFT code, 2 runs (103 atoms): 298 to 676 s each on 16 vCPUs (AMD EPYC, Intel Xeon)."]}